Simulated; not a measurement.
{"formula": "Ca2Ag3USe6", "space_group": "C2/m", "property": "effective masses", "method": {"name": "r²SCAN+rVV10 without spin–orbit coupling or phonons, as the bare bands' conductivity masses, averaged over each edge's carriers at 300 K", "program": "The DFT code and BoltzTraP2 26.3.1", "known_error": "We have no test on magnets or on f bands, whose masses depend strongly on the functional."}, "notes": ["A carrier's mass is the harmonic mean over directions.", "The distance to the next band is the least at one k-point, among the states within 0.1 eV of the edge.", "The moments are held in their order, which a real crystal may have lost at 300 K. Another order, even of nearly the same energy, can halve or double a heavy mass.", "In reality an actinide's 5f bands are much changed by spin–orbit coupling and by correlation, which are left out, so the figures for any edge that is made of them are only a rough guide.", "The remaining notes are on the crystal's structure and ground state.", "A partly filled 5f shell has several states in r²SCAN, and a calculation can end in one that is up to 0.1 eV per atom above the lowest, with another gap and another ranking of the magnetic orders.", "The ground state's moments on uranium are the spins alone, without the orbital moments that spin–orbit coupling brings. The real moments on uranium, and their order, may be quite different, or they may vanish.", "r²SCAN puts the filled 5f levels of uranium too high and the empty ones too low, so the real gap may be much wider than r²SCAN's.", "r²SCAN+rVV10 can choose the wrong magnetic order, or give one to a crystal that really has none."], "caution": "Some of these results are doubtful; see the notes after them.", "structure": {"cell": {"a": 7.226, "b": 12.619, "c": 6.65, "beta": 110.23}, "sites": [["Ag", "2a", 0, 0, 0], ["Ag", "4g", 0, 0.3427, 0], ["Ca", "4h", 0, 0.1692, 0.5], ["U", "2d", 0, 0.5, 0.5], ["Se", "4i", 0.2543, 0, 0.738], ["Se", "8j", 0.2397, 0.3409, 0.7546]], "relaxed_in": "r²SCAN+rVV10", "starting_structure": "a calculated one from the Alexandria database"}, "values": {"electron_mass_mₑ": 2.8, "electron_masses_by_direction_mₑ": {"along b": 1.8, "at 18° from the normal to the ab plane": 2.4, "at 18° from a": 9.4}, "electron_density_of_states_mass_mₑ": 4.1, "effective_density_of_conduction_states_at_300_K_per_cm3": 2.1e+20, "distance_to_the_next_conduction_band_of_its_spin_eV": 0.04, "hole_mass_mₑ": 1.4, "hole_masses_by_direction_mₑ": {"at 15° from c": 0.88, "at 15° from the normal to the bc plane": 1.9, "along b": 2.1}, "hole_density_of_states_mass_mₑ": 4.3, "effective_density_of_valence_states_at_300_K_per_cm3": 2.2e+20, "distance_to_the_next_valence_band_of_its_spin_eV": 0.0}, "ground_state": {"method": "r²SCAN+rVV10", "program": "dft", "energy_above_hull_meV_per_atom": 31, "magnetic_order": "antiferromagnetic"}, "notes_on_the_results": {"notes": ["The gap of these bands, 0.86 eV, is well under HSE06's, 1.51, so their edges may be other states than the real ones, or have other shapes.", "The magnetic cell is twice as large as the crystal's primitive cell. That folds the bands, so the next band can be the same one, brought from another wavevector.", "The remaining notes are on the crystal's structure and ground state.", "The crystal's relaxation moved far from the starting structure."]}, "run_times": {"this_property": ["r²SCAN+rVV10 single point with band energies, 9 runs (24 atoms, 75 k-points, spin-polarised): from 80 s (bands at 1 k-point) to 5.2 min (bands at 273 k-points) on 16 vCPUs, summing to 25 min.", "BoltzTraP2, band interpolation and Boltzmann transport (24 atoms, 20 bands, 758 irreducible k-points): 27 s on 4 vCPUs (AMD EPYC).", "Together these used 6.7 vCPU-hours."]}}